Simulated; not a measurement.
{"formula": "Cu2ZnO4", "space_group": "Fd-3m", "property": "surface energy and band edges", "of": {"face": "(1 1 1)", "terminations": ["Cu, with Zn at 0.60 Å beneath it as cut", "Zn, with 3 O at 0.65 Å beneath it as cut"]}, "method": {"name": "r²SCAN on a slab, with HSE06 for the band edges that are marked so", "program": "dft", "known_error": "Magnets with a gap are untested, and on ten faces of other crystals ionisation energies were on average 0.8 eV too low in r²SCAN and 0.4 eV off in HSE06, and up to 1.7 and 1.1 too low."}, "notes": ["The slab was started in the crystal's magnetic order, and no other was tried at the face.", "The band edges given are the crystal's own.", "The surface stress is rough: in our test on one face of a metal, it went from 0.8 to 1.9 N/m with the mesh and the thickness.", "The moments are sizes, for each element's outermost atoms, however deep those lie. Each is within a sphere whose radius is about 0.4 of its atom's shortest bond, so a change in that bond at the face changes the value by that alone.", "The cut breaks 10.1 Cu–O (1.98 Å) and 6.8 Zn–O (1.95 Å) bonds per nm², for the two new faces together.", "The slab's two sides differ, so its energy and stress are their means, and any pair of numbers is in the order of the terminations.", "The slab's atoms weren't shaken in DFT, so any distortion that orders the orbitals at the face may have been missed. In our tests with a U on six faces whose ions have a choice of orbitals, shaking lowered two surface energies, by 12 and 23%.", "The slab is bare and stoichiometric. A learned potential (PET-OMat) chose its cut and starting positions, from which r²SCAN relaxed it, with its middle held. A reconstruction may have been missed.", "The remaining notes are on the crystal's structure and ground state.", "A non-collinear magnetic order, of which none was calculated, may be lower.", "r²SCAN can choose the wrong magnetic order, or give one to a crystal that really has none."], "caution": "Some of these results are doubtful; see the notes after them.", "values": {"mean_surface_energy_J_per_m2": 1.75, "ionisation_energy_eV": [4.14, 7.26], "electron_affinity_eV": [3.8, 6.92], "ionisation_energy_hse06_eV": [4.3, 8.58], "electron_affinity_hse06_eV": [2.69, 6.97], "work_function_eV": [3.79, 6.92], "mean_tensile_surface_stress_averaged_over_directions_N_per_m": -1.2, "outer_atoms_move_out_from_slab_middle_A": [{"Cu": -0.1}, {"Zn": -0.57}], "moment_within_spheres_of_topmost_atoms_μB": [{"Cu": 0.42, "O": 0.32}, {"Cu": 0.79, "O": 0.18}], "their_moment_within_spheres_in_the_crystal_μB": [{"Cu": 1.03, "O": 0.45}, {"Cu": 1.03, "O": 0.45}]}, "structure": {"origin_choice": 2, "cell": {"a": 8.268}, "sites": [["Cu", "16c", 0, 0, 0], ["Zn", "8b", 0.375, 0.375, 0.375], ["O", "32e", 0.239, 0.239, 0.239]], "relaxed_in": "r²SCAN", "starting_structure": "a calculated one from the Materials Project", "slab": {"atoms": 70, "thickness_A": 23.9, "surface_cell": {"a": 5.85, "b": 5.85, "gamma": 120.0}}}, "ground_state": {"method": "r²SCAN", "program": "dft", "energy_above_hull_meV_per_atom": 0, "magnetic_order": "ferromagnetic"}, "notes_on_the_results": {"notes": ["The slab has no gap. That may be because its faces have states of their own or charge passes between them, but also because its d or f electrons have filled other orbitals than in the crystal, so all its values are doubtful.", "HSE06 was run on a mesh that is coarse for a slab with no gap, so its band edges are less sure.", "HSE06 changes the step in potential across the face by 0.7 eV, far more than usual, so its band edges are less sure.", "Another cut of this face gives 1.87 J/m².", "Another cut of this face, which the learned potential puts about as low or lower, wasn't calculated to the end or failed a check.", "The remaining notes are on the crystal's structure and ground state.", "Without a U, the gap in r²SCAN of a compound with moments on an open d shell can be several times too narrow."]}, "run_times": {"this_property": ["The learned potential PET-OMat, first guess at the structure, which DFT may not use (14 atoms): 8 s on 4 vCPUs (AMD EPYC).", "The learned potential PET-OMat, screening and relaxations of candidate slabs, 4 runs: from 81 s (at most 96 atoms, 1 face) to 5.4 min (at most 96 atoms, 6 faces) on 16 vCPUs (AMD EPYC), summing to 13 min.", "r²SCAN single point, 34 runs (spin-polarised): from 19 s (42 atoms, 16 k-points, cell with vacuum) to 11 min (112 atoms, 15 k-points, cell with vacuum) on 16 vCPUs (AMD EPYC), summing to 2.0 h.", "r²SCAN single point, 3 runs (14 atoms, spin-polarised): from 26 s (200 k-points) to 42 s (210 k-points) on 4 vCPUs (AMD EPYC), summing to 1.7 min.", "r²SCAN single point, 7 runs (spin-polarised, cell with vacuum): from 9.6 min (112 atoms, 60 k-points) to 16 min (140 atoms, 60 k-points) on 32 vCPUs (AMD EPYC), summing to 86 min.", "r²SCAN relaxation in a fixed cell, 17 runs (spin-polarised, cell with vacuum): from 28 s (42 atoms, 16 k-points, 6 steps) to 12 min (140 atoms, 12 k-points, 8 steps) on 16 vCPUs (AMD EPYC), summing to 76 min.", "r²SCAN relaxation in a fixed cell, 3 runs (28 k-points, spin-polarised, cell with vacuum): from 8.2 min (112 atoms, 6 steps) to 12 min (140 atoms, 8 steps) on 32 vCPUs (AMD EPYC), summing to 29 min.", "HSE06 single point with band energies (14 atoms, 4×4×4 k-mesh, bands at 2 k-points, spin-polarised): 24 s on 16 vCPUs (AMD EPYC).", "r²SCAN single point with band energies, 2 runs (14 atoms, bands at 1 k-point, spin-polarised): 9 s (4×4×4 k-mesh) and 10 s (5×5×5 k-mesh) on 4 vCPUs (AMD EPYC).", "r²SCAN single point with band energies, 2 runs (140 atoms, spin-polarised, cell with vacuum): 9.3 min (49 k-points, bands at 16 k-points) and 11 min (15 k-points, bands at 18 k-points) on 16 vCPUs (AMD EPYC).", "HSE06 single point, 2 runs (42 atoms, 16 k-points, spin-polarised, cell with vacuum): 4.2 to 4.7 h each on 16 vCPUs (AMD EPYC).", "HSE06 single point, 3 runs (spin-polarised, cell with vacuum): from 2.2 h (84 atoms, 6 k-points) to 5.0 h (70 atoms, 8 k-points) on 32 vCPUs (AMD EPYC), summing to 12 h.", "HSE06 single point, with its SCF unconverged, 2 runs (8 k-points, spin-polarised, cell with vacuum): 13 min (70 atoms) and 21 min (84 atoms) on 32 vCPUs (AMD EPYC).", "HSE06 single point, unfinished, 2 runs (84 atoms, spin-polarised, cell with vacuum): 5.0 h (8 k-points) and 5.0 h (9 k-points) on 32 vCPUs (AMD EPYC).", "Together these used 983 vCPU-hours.", "These runs were for 8 cuts of its faces together."]}}